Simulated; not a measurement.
{"formula": "Ca2LaRuO6", "space_group": "P-1", "property": "band gap and magnetic moments under pressure", "method": {"name": "r²SCAN, from cells of slightly less and more volume with the shape and atoms relaxed, at 0 K", "program": "dft", "known_error": "In our tests of r²SCAN on nine mostly stiff crystals without moments, the gap's dE/d ln V was on average 1.0 eV from the measured one and its dE/dP 7 meV per GPa, though a soft crystal's error per GPa can be many times that, and those tests say nothing of a magnet's slopes."}, "notes": ["The remaining notes are on the crystal's structure and ground state.", "r²SCAN can choose the wrong magnetic order, or give one to a crystal that really has none."], "caution": "The crystal's structure or ground state is in some doubt; see the notes after the results.", "values": {"gap_slope_with_pressure_meV_per_GPa": -9.9, "gap_slope_with_log_volume_eV": 1.39, "least_direct_gap_slope_with_log_volume_eV": 1.37, "log_moment_slope_with_log_volume": 0.1, "hydrostatic_bulk_modulus_GPa": 141}, "structure": {"cell": {"a": 5.601, "b": 5.851, "c": 8.095, "alpha": 89.43, "beta": 89.76, "gamma": 89.95}, "sites": [["Ca", "1a", 0, 0, 0], ["Ca", "1h", 0.5, 0.5, 0.5], ["Ca", "2i", 0.0166, 0.553, 0.2445], ["La", "2i", 0.4868, 0.0577, 0.2521], ["Ru", "1b", 0, 0, 0.5], ["Ru", "1e", 0.5, 0.5, 0], ["O", "2i", 0.0992, 0.0545, 0.7285], ["O", "2i", 0.176, 0.2754, 0.43], ["O", "2i", 0.2221, 0.3158, 0.058], ["O", "2i", 0.2912, 0.8243, 0.4598], ["O", "2i", 0.3269, 0.7815, 0.0579], ["O", "2i", 0.3863, 0.5389, 0.772]], "relaxed_in": "r²SCAN", "starting_structure": "a calculated one from the Alexandria database"}, "ground_state": {"method": "r²SCAN", "program": "dft", "energy_above_hull_meV_per_atom": 0, "band_gap_eV": 1.33, "magnetic_order": "antiferromagnetic"}, "notes_on_the_results": {"notes": ["With 2% less and more volume (steps of 0.02 in ln V), and the shape and atoms relaxed, in the same magnetic order, the pressure changes by +2.94 and −2.68 GPa, which is a bulk modulus of 141 GPa. Each 1% of volume changes a by 0.30%, b by 0.33% and c by 0.37%, and the angles too.", "The r²SCAN gap changes by −28 meV when squeezed and by +27 meV when stretched, so dE/d ln V is 1.39 eV and dE/dP is −9.9 meV per GPa.", "The least direct gap changes by −28 meV when squeezed and by +27 meV when stretched, so its dE/d ln V is 1.37 eV and its dE/dP is −9.8 meV per GPa.", "The integral of the spin density's size, which is 0.31 μB per atom, changes by −0.20% when squeezed and by +0.20% when stretched, so d ln m/d ln V is 0.10.", "The remaining notes are on the crystal's structure and ground state.", "Without a U, the gap in r²SCAN of a compound with moments on an open d shell can be several times too narrow.", "The ground state leaves out spin–orbit coupling, which is strong on Ru, and can change or remove the moments, and with them the order and any gap."]}, "run_times": {"this_property": ["r²SCAN relaxation in a fixed cell, 9 runs (40 atoms, 90 k-points, spin-polarised): from 73 s (2 steps) to 2.5 min (5 steps) on 16 vCPUs (AMD EPYC), summing to 16 min.", "r²SCAN single point with band energies, 3 runs (40 atoms, 90 k-points, bands at 56 k-points, spin-polarised): 79 s to 1.8 min each on 16 vCPUs (AMD EPYC), summing to 4.5 min.", "Together these used 5.5 vCPU-hours."]}}